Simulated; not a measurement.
{"formula": "Sr2PtZn4Ga3", "space_group": "P-4m2", "property": "relaxed structure and formation energy", "method": {"name": "r²SCAN", "program": "dft", "known_error": "On alloys and other crystals with few anions or none in our tests, it missed measured formation enthalpies by 0.05 eV per atom and volumes by 1.5% on average. Its competing phases and elements may have used any of our builds. Put on one zero, their energies agreed within 0.13 meV per atom in nine of ten, but about one magnetic run in fifty ended in another state."}, "notes": ["A learned potential took the relaxation's first steps, and DFT finished it. No distortion of lower symmetry was looked for, except any that an order of spins or orbitals brings, so the crystal may be unstable against one.", "The values with spin–orbit coupling rest on a further run, with no atom moved. All the others leave it out.", "The hull is built from a list of measured and predicted phases of these elements, in the same method. Most of those were relaxed by a learned potential and then loosely by DFT, which in a few left the potential's cell as it was.", "In our tests the cohesive energies of 22 transition metals missed by 0.4 eV per atom on average, and a compound carries its elements' errors in proportion.", "The states at the Fermi level are averaged over about 0.1 eV.", "A label such as Zn1 counts that element's sites, in the structure's order.", "The formation energy is relative to fcc Sr (ferromagnetic in r²SCAN, unlike the real metal; the moments lower that metal by about 8 meV per Sr atom), fcc Pt, hcp Zn and α-Ga.", "Our list of phases has no other structure of this formula, so none was compared."], "structure": {"cell": {"a": 4.345, "c": 10.57}, "sites": [["Sr", "2g", 0, 0.5, 0.2469], ["Pt", "1a", 0, 0, 0], ["Zn", "1c", 0.5, 0.5, 0.5], ["Zn", "1d", 0, 0, 0.5], ["Zn", "2g", 0, 0.5, 0.8725], ["Ga", "1b", 0.5, 0.5, 0], ["Ga", "2g", 0, 0.5, 0.631]], "relaxed_in": "r²SCAN", "before_relaxation": {"source": "a calculated one from the Alexandria database", "space_group": "P-4m2", "cell": {"a": 4.426, "c": 10.558}, "sites": [["Sr", "2g", 0, 0.5, 0.2449], ["Pt", "1a", 0, 0, 0], ["Zn", "1c", 0.5, 0.5, 0.5], ["Zn", "1d", 0, 0, 0.5], ["Zn", "2g", 0, 0.5, 0.8746], ["Ga", "1b", 0.5, 0.5, 0], ["Ga", "2g", 0, 0.5, 0.6318]]}}, "values": {"formation_energy_eV_per_atom": -0.466, "energy_above_hull_meV_per_atom": 65, "cohesive_energy_eV_per_atom": 2.83, "band_gap_eV": 0.0, "states_at_fermi_level_per_eV_per_atom": 0.35, "unenhanced_sommerfeld_coefficient_mJ_per_K2_per_mol_of_atoms": 0.83, "density_g_per_cm3": 7.0, "volume_Å3_per_atom": 19.96, "magnetic_order": "none", "formation_energy_with_spin_orbit_eV_per_atom": -0.458, "band_gap_with_spin_orbit_eV": 0.0, "states_at_fermi_level_with_spin_orbit_per_eV_per_atom": 0.36, "dimensions_of_bonding": 3, "is_polar": false, "nearest_neighbours_Å": {"Zn–Ga": 2.55, "Pt–Zn": 2.56, "Sr–Zn": 3.32}, "neighbours": {"Sr": "8 Zn (4 at 3.32 and 4 at 3.45 Å), 6 Ga (4 at 3.33 and 2 at 3.40 Å) and 2 Pt at 3.40 Å", "Pt": "4 Zn at 2.56 Å, 4 Ga at 3.07 Å and 4 Sr at 3.40 Å [distorted cuboctahedron]", "Zn1 and Zn2": "4 Ga at 2.58 Å, 4 Zn at 3.07 Å and 4 Sr at 3.45 Å [distorted cuboctahedron]", "Zn3": "3 Ga (1 at 2.55 and 2 at 2.56 Å), 2 Pt at 2.56 Å and 4 Sr at 3.32 Å", "Ga1": "4 Zn at 2.56 Å, 4 Pt at 3.07 Å and 4 Sr at 3.40 Å [distorted cuboctahedron]", "Ga2": "5 Zn (1 at 2.55 and 4 at 2.58 Å) and 4 Sr at 3.33 Å"}, "lowest_mixture_of_other_formulas": [{"formula": "Sr4Zn51", "space_group": "R-3", "share_of_atoms": 0.431, "formation_energy_eV_per_atom": -0.219, "structure_is_from": "the Materials Project"}, {"formula": "SrPtGa2", "space_group": "Cmcm", "share_of_atoms": 0.251, "formation_energy_eV_per_atom": -0.835, "structure_is_by_analogy": true}, {"formula": "SrGa2", "space_group": "P6/mmm", "share_of_atoms": 0.206, "formation_energy_eV_per_atom": -0.602, "structure_is_from": "the Materials Project"}, {"formula": "SrPtGa", "space_group": "P2_13", "share_of_atoms": 0.112, "formation_energy_eV_per_atom": -0.92, "structure_is_from": "Alexandria"}], "energy_above_that_mixture_meV_per_atom": 65}, "notes_on_the_results": {"notes": ["No lower state came from starting with parallel spins."]}, "run_times": {"relaxation_and_ground_state": ["The learned potential PET-MAD, first guess at the structure, which DFT may not use (10 atoms): 11 s on 4 vCPUs (AMD EPYC).", "r²SCAN single point, 5 runs (10 atoms): from 12 s (192 k-points, light settings) to 27 s (192 k-points, spin-polarised, light settings) on 4 vCPUs (AMD EPYC), summing to 99 s.", "r²SCAN relaxation (10 atoms, 196 k-points, 4 steps): 11 s on 16 vCPUs (AMD EPYC).", "r²SCAN single point with band energies (10 atoms, 256 k-points, bands at 115 k-points): 16 s on 16 vCPUs (AMD EPYC).", "r²SCAN single point with density of states (10 atoms, 147 k-points, 1,176-point k-mesh for the density of states): 13 s on 16 vCPUs (AMD EPYC).", "r²SCAN+SOC single point with density of states (10 atoms, 147 k-points, 1,176-point k-mesh for the density of states): 40 s on 16 vCPUs (AMD EPYC).", "Together these used 29 vCPU-minutes."]}}